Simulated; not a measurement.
{"step": "C–H + HF → C–F + H₂", "site": "a dangling bond on C, backed by three Si", "place": "0.8 Å into the 4H-SiC from interface 2, the C face, (000-1), of 4H-SiC under SiO₂", "stack": "SiO₂ on the polar faces of 4H-SiC", "series": ["a molecule that takes the H off one passivated site (at H187, a dangling bond on C, backed by three Si) in a stack of SiO₂ on the polar faces of 4H-SiC, by the molecule", "the step X–H + HF → X–F + H₂ (X is the site's own atom), at the dangling bonds in a stack of SiO₂ on the polar faces of 4H-SiC"], "model": "The clean cell has 282 atoms and is 11.1 × 11.1 Å in the plane. It repeats 15 Å of 4H-SiC and 11 Å of amorphous SiO₂, with no vacuum. In the plane the 4H-SiC has r²SCAN's lattice constant (a = 3.078 Å). The film is one small, fully bonded network of about 2.2 g/cm³, which stands in for the glass. Interface 1 has 11 Si–O bonds to the film, with one C adatom on three Si. Interface 2 has eight C–Si and three C–O bonds to the film. The cell is one of 48 networks that were annealed by switching bonds under a model of springs, with eight H atoms on chosen sorts of site. The learned potential PET-MAD relaxed the lowest, and r²SCAN chose among eight for a low energy, a clean gap, a small field in the channel and a usual density. The cell was aged until 47 anneals and pushes with PET-MAD proposed nothing that r²SCAN put 0.01 eV lower. r²SCAN then relaxed its atoms and its period. A real interface has many local structures, and this is only one.", "method": "Plane-wave PAW DFT in our DFT code, with waves that fade out about a cutoff of 510 eV and end at 561, the one k-point (¼, ¼, ¼) and 0.01 eV of Gaussian smearing. A model of springs sketched routes for this step, with its possible partners and the sides from which they meet. PET-MAD and another learned potential followed those, and proposed 1 route. The meta-GGA r²SCAN took a single point at each one's top, and relaxed the ends of each, with all atoms free in a fixed lattice. It ran a climbing-image nudged elastic band of five inner images on 1 of them. The screened hybrid HSE06 then relaxed that route's ends and band again. The values in the double range-separated hybrid HISS are single points on HSE06's structures. The values in r²SCAN+rVV10 and the GGA RPBE are single points on r²SCAN's structures. The periodic images of each stage's fitted dipole are removed by this study's own model of layered dielectrics. Every functional's start, top and end were solved with a search for lower electronic states. This is one step at one site of one model, and another mechanism can be lower. The energies have no vibrations, tunnelling or temperature.", "known_errors": "Against 10 measured activation energies of H₂'s reaction with dangling bonds and of the H's loss, with zero-point terms, HSE06 was 0.35 eV off on average (16% of their size). That missed our marks, but beat predicting no change between like cases. The others' mean misses were: HISS 0.36 eV (17%), r²SCAN 0.39 eV (18%). At the Si and Ge of a channel, its barriers counted from H₂ in the gas were on average 0.33 eV too low (21%), and its energies to free an H atom 0.48 eV too high (18%). Some of the measured barriers count from H₂ dissolved in the oxide, which could move that first error by 0.1 eV (6%) either way. Those are all in Si, SiGe, SiC or SiO₂, and no other material's, passivant's or step's energy was checked. In 162 cases drawn at random, a wider search from another seed found a top over 0.1 eV lower in r²SCAN for 11, by up to 1.05 eV (65% of its barrier). In 124 cases, VASP's r²SCAN barrier on the same structures differed by 0.01 eV on average (0.9%). A site alone was relaxed once from the clean stack's structure, with no search for lower forms. ", "notes": ["In r²SCAN the program warned that an end may lie above its minimum, which would make the barrier from it too low."], "conventions": "The reaction energy is the end's less the start's. Each is this route's own local minimum, with the reactants or the products side by side, and their lowest form can lie well under it. Atoms keep their numbers in the clean stack, but for added ones and the site's own H, which follow those, and z runs across the layers. Each near atom is given in one periodic image, so a bond may cross the cell's edge. An IAO charge is an atom's charge in our DFT code's intrinsic atomic orbitals.", "bonds_in_HSE06": {"broken": ["C2–H283", "F284–H285"], "formed": ["C2–F284", "H283–H285"]}, "barrier_eV": {"HSE06": 5.23, "HISS": 5.39, "r²SCAN": 5.02, "r²SCAN+rVV10": 4.99, "RPBE": 5.14}, "reverse_barrier_eV": {"HSE06": 2.98, "HISS": 3.09, "r²SCAN": 2.87, "r²SCAN+rVV10": 2.86, "RPBE": 2.99}, "reaction_energy_eV": {"HSE06": 2.25, "HISS": 2.3, "r²SCAN": 2.15, "r²SCAN+rVV10": 2.13, "RPBE": 2.15}, "eV over the neutral passivated site alone and HF in the gas": {"start": {"HSE06": -0.06, "HISS": -0.11, "r²SCAN": -0.24, "r²SCAN+rVV10": -0.4, "RPBE": 0.25}, "top": {"HSE06": 5.17, "HISS": 5.28, "r²SCAN": 4.78, "r²SCAN+rVV10": 4.59, "RPBE": 5.39}, "end": {"HSE06": 2.18, "HISS": 2.19, "r²SCAN": 1.92, "r²SCAN+rVV10": 1.73, "RPBE": 2.4}}, "eV over the neutral passivated site alone and H₂ in the gas": {"start": {"HSE06": -2.12, "HISS": -2.21, "r²SCAN": -2.09, "r²SCAN+rVV10": -2.17, "RPBE": -1.79}, "top": {"HSE06": 3.11, "HISS": 3.17, "r²SCAN": 2.93, "r²SCAN+rVV10": 2.82, "RPBE": 3.35}, "end": {"HSE06": 0.12, "HISS": 0.08, "r²SCAN": 0.06, "r²SCAN+rVV10": -0.04, "RPBE": 0.36}}, "reaction_energy_between_the_separated_parts_eV": {"HSE06": 2.06, "HISS": 2.11, "r²SCAN": 1.86, "r²SCAN+rVV10": 1.77, "RPBE": 2.04}, "agreement_of_the_functionals": {"spread_of_the_barrier": "0.40 eV, or 8% of HSE06's barrier", "all_give_the_reaction_energy_one_sign": true}, "paths": {"HSE06": {"distance_along_it_angstrom": [0.0, 3.32, 5.61, 8.41, 10.45, 13.03, 16.77], "uncorrected_energy_eV": [0.0, 0.46, 0.83, 3.38, 5.23, 3.34, 2.25], "lengths_angstrom": {"C2–H283": [1.1, 1.1, 1.1, 1.2, 2.64, 3.57, 4.98], "C2–F284": [5.31, 4.33, 2.9, 2.3, 2.23, 1.41, 1.42], "H283–H285": [5.18, 2.77, 2.05, 1.05, 0.74, 0.73, 0.74], "F284–H285": [0.94, 0.93, 0.95, 1.15, 2.31, 1.96, 4.38]}}, "r²SCAN": {"distance_along_it_angstrom": [0.0, 2.67, 5.33, 8.21, 10.96, 13.68, 15.71], "uncorrected_energy_eV": [0.0, 0.14, 0.93, 1.7, 5.03, 2.37, 2.15], "lengths_angstrom": {"C2–H283": [1.1, 1.1, 1.09, 1.1, 3.45, 4.57, 5.02], "C2–F284": [5.3, 4.59, 2.88, 2.64, 2.62, 1.44, 1.44], "H283–H285": [5.15, 2.89, 2.33, 1.32, 0.73, 0.74, 0.74], "F284–H285": [0.94, 0.95, 0.94, 0.95, 1.89, 2.59, 4.34]}}}, "hydrogen's_vibrations_in_r²SCAN": {"moving_atoms_with_all_others_held": ["H283", "H285"], "harmonic_modes_per_cm": {"start": [583, 769, 928, 956, 2913, 3490], "top": ["125i", 254, 454, 639, 773, 4528], "end": [177, 208, 276, 315, 406, 4433]}, "zero_point_energy_to_add_eV": {"barrier": {"H": -0.186, "D": -0.131}, "reverse_barrier": {"H": 0.052, "D": 0.037}, "reaction_energy": {"H": -0.237, "D": -0.168}}}, "rates": {"about": "Estimates as (kT/h) exp(−barrier/kT), with any zero-point term above, and with no entropy or tunnelling. They are for atoms that already lie as at that end, so the supply of a reactant isn't in them. A barrier under 0.15 eV has none, nor has a path with no top between its ends, or an end that is held or that lies over a dip. The isotope ratio is from the harmonic partition functions of the modes above. An error of 0.1 eV is a factor of 18 at 125 °C, and of 6 at 400 °C.", "forward at 125 °C": {"log10_per_second": {"HSE06": -50.9, "HISS": -53.0, "r²SCAN": -48.3, "r²SCAN+rVV10": -47.9, "RPBE": -49.8}, "spread_in_decades": 5.1, "rate_over_that_with_D_for_every_moving_H": 3.8}, "forward at 400 °C": {"log10_per_second": {"HSE06": -24.6, "HISS": -25.8, "r²SCAN": -23.0, "r²SCAN+rVV10": -22.8, "RPBE": -23.9}, "spread_in_decades": 3.0, "rate_over_that_with_D_for_every_moving_H": 2.1}, "reverse at 125 °C": {"log10_per_second": {"HSE06": -25.5, "HISS": -26.9, "r²SCAN": -24.1, "r²SCAN+rVV10": -23.9, "RPBE": -25.6}, "spread_in_decades": 3.0, "rate_over_that_with_D_for_every_moving_H": 1.1}, "reverse at 400 °C": {"log10_per_second": {"HSE06": -9.6, "HISS": -10.4, "r²SCAN": -8.7, "r²SCAN+rVV10": -8.7, "RPBE": -9.6}, "spread_in_decades": 1.7, "rate_over_that_with_D_for_every_moving_H": 1.3}}, "electrons_in_HSE06": {"gap of 4H-SiC, eV": 3.13, "start": {"iao_charges": {"H283": 0.21, "F284": -0.51, "H285": 0.45, "C2": -0.99}}, "top": {"iao_charges": {"H283": -0.01, "F284": -0.55, "H285": 0.02, "C2": -0.59}, "localised orbitals over the valence edge of 4H-SiC": [{"eV": 1.7, "spin": "both", "filling": 0.0, "largest_shares": {"C2": 0.52, "C34": 0.08}}]}, "end": {"iao_charges": {"H283": 0.0, "F284": -0.31, "H285": 0.0, "C2": -0.49}}}, "ends_in_HSE06": {"start": [{"atom": "H283", "bonds_angstrom": {"C2": 1.097}}, {"atom": "F284", "bonds_angstrom": {"H285": 0.937}}, {"atom": "H285", "bonds_angstrom": {"F284": 0.937}}, {"atom": "C2", "bonds_angstrom": {"H283": 1.097, "Si17": 1.86, "Si19": 1.876, "Si16": 1.877}, "bond_angles_degrees": [106.2, 108.4, 108.5, 108.9, 112.2, 112.4]}], "end": [{"atom": "H283", "bonds_angstrom": {"H285": 0.742}}, {"atom": "F284", "bonds_angstrom": {"C2": 1.422}}, {"atom": "H285", "bonds_angstrom": {"H283": 0.742}}, {"atom": "C2", "bonds_angstrom": {"F284": 1.422, "Si17": 1.879, "Si19": 1.896, "Si16": 1.902}, "bond_angles_degrees": [103.7, 108.8, 108.8, 109.4, 112.6, 113.1]}]}, "near_atoms_in_HSE06_angstrom": {"start": {"H285": [1.95, -2.52, -3.15], "H283": [0.96, 0.01, 1.26], "O246": [-1.38, -0.97, -0.07], "F284": [1.44, -2.04, -2.53], "O251": [0.38, -2.87, -0.02], "O256": [-0.13, 2.67, 0.9], "C2": [1.04, 0.0, 2.35], "C13": [-1.93, 0.67, 2.38], "O223": [-1.59, -0.55, -2.68], "O266": [2.58, -1.4, 0.01], "Si17": [-0.24, 1.2, 2.98], "Si206": [1.89, -2.76, 0.51], "Si16": [0.61, -1.72, 2.97], "C3": [0.12, 2.92, 2.31], "Si19": [2.78, 0.51, 2.82], "C11": [1.9, -2.91, 2.35], "O269": [0.45, 0.06, -4.28], "O265": [-1.49, -3.14, -3.11], "C32": [-0.23, 1.23, 4.85], "C31": [0.62, -1.71, 4.85], "C34": [2.77, 0.52, 4.75], "O239": [2.87, -3.41, -4.24], "O221": [0.46, -4.08, -4.76], "Si197": [4.46, -3.32, -3.76], "Si217": [1.86, -3.79, -5.5]}, "top, those over 0.1 Å from the start": {"H285": [0.0, 0.0, 0.0], "H283": [0.13, 0.61, 0.4], "O246": [-1.7, -1.14, -0.15], "F284": [2.08, 0.52, 0.88], "O251": [0.4, -2.66, -0.1], "C2": [1.06, -0.01, 2.79], "O266": [2.8, -1.58, -0.18], "Si19": [2.77, 0.54, 2.46], "O269": [0.54, -0.04, -4.3], "O265": [-1.38, -3.15, -3.13]}, "end, those over 0.1 Å from the start": {"H285": [1.55, -2.0, -2.84], "H283": [1.14, -1.88, -2.23], "O246": [-1.46, -1.02, -0.12], "F284": [0.89, 0.05, 0.97], "O266": [2.68, -1.51, -0.07]}}, "run_times": ["r²SCAN relaxation in our DFT code (282 atoms): 48 s on 16 vCPUs (AMD EPYC).", "r²SCAN single point with a search for lower states in our DFT code, 5 runs (282 to 284 atoms): 100 to 559 s each on 16 vCPUs (AMD EPYC, AMD EPYC 9755, Intel Xeon, Intel Xeon 6975P-C).", "sketches of the reaction's routes from a model of springs: 6 s on 2 vCPUs (AMD EPYC).", "searches for saddles and their ends with a learned potential, and not DFT (284 atoms): 113 s on one shared H100.", "search of the reaction's routes with the learned potential PET-MAD (284 atoms): 1,249 s on 16 vCPUs (AMD EPYC).", "r²SCAN single point in our DFT code (284 atoms): 53 s on 16 vCPUs (Intel Xeon).", "r²SCAN relaxation of a reaction's end in our DFT code, 3 runs (282 to 284 atoms): 99 to 130 s each on 16 vCPUs (Intel Xeon).", "r²SCAN elastic band in our DFT code (284 atoms): 4,447 s on 16 vCPUs (Intel Xeon).", "HSE06 relaxation in our DFT code (282 atoms): 221 s on 16 vCPUs (AMD EPYC).", "HSE06 single point with a search for lower states in our DFT code (282 atoms): 29 s on one H200.", "HSE06 relaxation of a reaction's end in our DFT code (284 atoms): 419 s on 16 vCPUs (Intel Xeon).", "HSE06 relaxation of a reaction's end in our DFT code, 2 runs (282 to 284 atoms): 14 to 15 s each on one H100.", "HSE06 elastic band in our DFT code (284 atoms): 10,325 s on 32 vCPUs (Intel Xeon).", "HSE06 single point with a search for lower states in our DFT code (284 atoms): 630 s on 32 vCPUs (Intel Xeon).", "HSE06 single point with a search for lower states in our DFT code, 3 runs (282 to 284 atoms): 31 to 35 s each on one H100.", "HISS single point with a search for lower states in our DFT code, 3 runs (282 to 284 atoms): 45 to 46 s each on one H100.", "HISS single point with a search for lower states in our DFT code (282 atoms): 53 s on one H200.", "HISS single point with a search for lower states in our DFT code (284 atoms): 1,278 s on 32 vCPUs (AMD EPYC 9755).", "RPBE single point with a search for lower states in our DFT code, 5 runs (282 to 284 atoms): 92 to 163 s each on 16 vCPUs (AMD EPYC, Intel Xeon, Intel Xeon 6975P-C).", "r²SCAN+rVV10 single point with a search for lower states in our DFT code, 5 runs (282 to 284 atoms): 80 to 499 s each on 16 vCPUs (AMD EPYC, AMD EPYC 9755, Intel Xeon).", "r²SCAN displacements of hydrogen in our DFT code, 3 runs (284 atoms): 485 to 969 s each on 16 vCPUs (Intel Xeon)."]}